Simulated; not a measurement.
{"formula": "NiTe2", "space_group": "Pa-3", "property": "magnetic moments under pressure", "method": {"name": "r²SCAN, from cells of slightly less and more volume with the shape and atoms relaxed, at 0 K", "program": "dft", "known_error": "In our tests of r²SCAN on three strongly magnetic metals, the net moment's fall with pressure was within 12% of the measured one in two of them, but three times too small in YFe₂, and in 29 crystals whose d ln m/d ln V was 1 or more, another meta-GGA found no magnetic order in half, and typically differed by a factor of two in the rest."}, "notes": ["The values leave out spin–orbit coupling.", "The remaining notes are on the crystal's structure and ground state.", "A real form can lie above another if it is made at high pressure or temperature. DFT can also misrank two forms, as r²SCAN puts rutile above anatase, and hcp Co above bcc."], "caution": "The crystal's structure or ground state is in some doubt; see the notes after the results.", "values": {"log_moment_slope_with_log_volume": 4.2, "hydrostatic_bulk_modulus_GPa": 49.6}, "measured": ["Measured on NiTe2 (P-3m1): bulk modulus 53.3 GPa (synchrotron powder XRD at room temperature)."], "structure": {"cell": {"a": 6.47}, "sites": [["Ni", "4a", 0, 0, 0], ["Te", "8c", 0.3726, 0.3726, 0.3726]], "relaxed_in": "r²SCAN", "starting_structure": "a calculated one from the Materials Project"}, "ground_state": {"method": "r²SCAN", "program": "dft", "energy_above_hull_meV_per_atom": 63, "magnetic_order": "antiferromagnetic"}, "notes_on_the_results": {"notes": ["With 2% less and more volume (steps of 0.02 in ln V), and the shape and atoms relaxed, in the same magnetic order, the pressure changes by +1.05 and −0.94 GPa, which is a bulk modulus of 49.6 GPa.", "The integral of the spin density's size, which is 0.38 μB per atom, changes by −8.99% when squeezed and by +7.80% when stretched, so d ln m/d ln V is 4.20.", "The remaining notes are on the crystal's structure and ground state.", "The crystal lies 63 meV per atom above another structure of this formula, a measured one (COD 1539163) in space group P-3m1.", "Only some starts reach its moments, and DFT often gives such a metal moments that the real one lacks, so this one's may not be real.", "In its magnetic order, a distortion strains the crystal by up to 0.5%, which is averaged out in the structure that is given."]}, "run_times": {"this_property": ["r²SCAN relaxation in a fixed cell, 6 runs (12 atoms, 320 k-points, spin-polarised): from 47 s (1 step) to 1.7 min (3 steps) on 16 vCPUs (AMD EPYC), summing to 7.2 min."]}}